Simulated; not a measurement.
{"formula": "TmLuCu2O2Se2", "space_group": "P4mm", "property": "band gap", "method": {"name": "HSE06, without phonons or spin–orbit coupling", "program": "our DFT code", "known_error": "In our tests on 80 compounds of Cu or Ag, HSE06 missed the measured gap by 0.35 eV on average, and was usually too narrow."}, "notes": ["Real 4f levels can lie within the gap, and absorb light below it.", "The remaining notes are on the crystal's structure and ground state.", "Tm is calculated as trivalent, with its 4f electrons held in the core, so their moment and levels are left out. Its PAW file is pslibrary's, regenerated with an added f projector that was set by agreement with VASP.", "Tm's empty 4f level may really lie below the conduction band, and narrow the gap."], "values": {"band_gap_eV": 2.28, "gap_type": "direct", "valence_top_at": "Γ", "conduction_bottom_at": "Γ", "least_direct_gap_eV": 2.28}, "structure": {"cell": {"a": 3.804, "c": 8.73}, "sites": [["Tm", "1a", 0, 0, 0], ["Lu", "1b", 0.5, 0.5, 0.2494], ["Cu", "2c", 0.5, 0, 0.6247], ["O", "2c", 0.5, 0, 0.1247], ["Se", "1a", 0, 0, 0.4382], ["Se", "1b", 0.5, 0.5, 0.8107]], "relaxed_in": "r²SCAN", "starting_structure": "a calculated one from the Open Quantum Materials Database"}, "ground_state": {"method": "r²SCAN", "program": "our DFT code", "energy_above_hull_meV_per_atom": 31, "band_gap_eV": 1.61, "magnetic_order_without_4f_moments": "none"}, "run_times": {"this_property": ["Our DFT code, HSE06 single point with band energies (8 atoms, 72 k-points, bands at 2 k-points): 44 s on 16 vCPUs (Intel Xeon)."]}}